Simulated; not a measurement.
{"formula": "La4Pt2O", "space_group": "I4/mmm", "property": "electric field gradients and quadrupole couplings", "method": {"name": "r²SCAN", "program": "dft", "known_error": "In our tests on 74 crystals, 83 quadrupole couplings of various elements lay typically 10% from the measured ones, and within 25% four times in five, though small ones can be far off."}, "notes": ["The gradients are for atoms at rest. Vzz is the tensor's principal value of largest size. A coupling is the size of eQVzz/h, for the isotope's tabulated quadrupole moment Q (Stone, IAEA, INDC(NDS)-0833, 2021). A site's number counts its element's sites in the structure's order.", "Spin–orbit coupling is left out, which can move the gradients at and beside Pt. In our tests it moved some heavy elements' by next to nothing, and Bi's in Bi₂Se₃ by over half."], "caution": "Some of these results are doubtful; see the notes after them.", "structure": {"cell": {"a": 4.938, "c": 14.858}, "sites": [["La", "4c", 0, 0.5, 0], ["La", "4e", 0, 0, 0.1881], ["Pt", "4e", 0, 0, 0.372], ["O", "2a", 0, 0, 0]], "relaxed_in": "r²SCAN", "starting_structure": "a calculated one from the Alexandria database"}, "values": {"sites": {"La1": {"Vzz_1e21_V_per_m2": -15.3, "asymmetry": 0.36, "Vzz_axis": "at right angles to c (towards a neighbouring O)", "isotope": "139La", "quadrupole_coupling_size_MHz": 76.0, "highest_NQR_line_MHz": 16.1}, "La2": {"Vzz_1e21_V_per_m2": -2.01, "asymmetry": 0.0, "Vzz_axis": "along c (along its bonds to O and Pt)", "isotope": "139La", "quadrupole_coupling_size_MHz": 9.99, "highest_NQR_line_MHz": 2.14}, "Pt": {"Vzz_1e21_V_per_m2": null}, "O": {"Vzz_1e21_V_per_m2": 3.19, "asymmetry": 0.0, "isotope": "17O", "quadrupole_coupling_size_MHz": 1.98, "highest_NQR_line_MHz": 0.593}}}, "ground_state": {"method": "r²SCAN", "program": "dft", "energy_above_hull_meV_per_atom": 70, "magnetic_order": "none"}, "notes_on_the_results": {"notes": ["In 10²¹ V/m², Vzz comes out as +41.6 (asymmetry 0.00) at Pt. That isn't given as a value, since it's what is left of large parts that cancel, on which our codes have disagreed.", "At O, a coarser mesh of k-points may change the gradient by up to a quarter, or by 0.04 × 10²¹ V/m² where it is small."]}, "run_times": {"this_property": ["r²SCAN single point with electric field gradients (7 atoms, 2,304 k-points): 11 s on 16 vCPUs (AMD EPYC).", "r²SCAN single point with electric field gradients (7 atoms, 972 k-points): 42 s on 4 vCPUs (Intel Xeon).", "Together these used 5.7 vCPU-minutes."]}}